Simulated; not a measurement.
{"formula": "NaFe2Mo3O12", "space_group": "P-1", "property": "magnetic ordering temperature, exchange couplings and magnons", "method": {"name": "r²SCAN+U (U = 2.5 eV on Fe and 2.7 eV on Mo) fit to collinear orders' energies, with a classical Monte Carlo", "program": "The DFT code and UppASD 6.0.2", "known_error": "On oxides and fluorides with a U it was mostly too low, and came within a quarter of the measured ordering temperature for 7 of 9 in our first test but only 1 of 11 in a second, where it gave 0.1 to 2 times the measured one, and it was far too high for a ferromagnetic iodide."}, "notes": ["The couplings are from the energies of collinear orders, with the relaxed crystal held. 27 runs were made, in cells of up to 72 atoms. The k-meshes have 18 to 50 points.", "The magnons are from linear spin-wave theory without anisotropy.", "The Curie–Weiss temperature is much rougher than an ordering temperature, and can have the wrong sign where couplings compete.", "A coupling's neighbours are the number of such pairs that an atom of its first site has, on average.", "With a U the couplings and magnons may still be too strong. Classical spins order too low, which can hide that in the temperature.", "An element's sites are numbered as they come in the structure.", "The remaining notes are on the crystal's structure and ground state.", "In our tests on oxides, the gap in r²SCAN with a U missed measured ones by 0.5 eV on average, and was about as often too wide as too narrow.", "r²SCAN+U can choose the wrong magnetic order, or give one to a crystal that really has none."], "caution": "Some of these results are doubtful; see the notes after them.", "values": {"neel_temperature_K": 17, "mean_field_temperature_K": 32, "curie_weiss_temperature_K": -12, "model_keeps_the_order": true, "magnon_bandwidth_meV": 4.9, "fastest_magnon_speed_km_per_s": 1.2, "slowest_magnon_speed_km_per_s": 0.44, "mean_spins_with_what_they_induce_μB": {"Fe1": 5.0, "Fe2": 4.0}, "chief_couplings": [{"pair": "Fe1–Fe2", "distance_Å": 3.26, "neighbours": 1, "spins": "parallel", "J_meV": 1.99}, {"pair": "Fe1–Fe2", "distance_Å": 5.36, "neighbours": 1, "spins": "parallel", "J_meV": 1.0}, {"pair": "Fe1–Fe2", "distance_Å": 5.63, "neighbours": 1, "spins": "opposed", "J_meV": -0.54}, {"pair": "Fe1–Fe2", "distance_Å": 5.89, "neighbours": 1, "spins": "opposed", "J_meV": -1.78}, {"pair": "Fe1–Fe2", "distance_Å": 6.82, "neighbours": 1, "spins": "parallel", "J_meV": 0.19}, {"pair": "Fe1–Fe2", "distance_Å": 7.13, "neighbours": 1, "spins": "parallel", "J_meV": -0.04}, {"pair": "Fe1–Fe1", "distance_Å": 5.02, "neighbours": 1, "spins": "opposed", "J_meV": -2.16}, {"pair": "Fe1–Fe1", "distance_Å": 5.13, "neighbours": 1, "spins": "opposed", "J_meV": -1.81}, {"pair": "Fe1–Fe1", "distance_Å": 5.35, "neighbours": 1, "spins": "opposed", "J_meV": -0.59}, {"pair": "Fe1–Fe1", "distance_Å": 5.6, "neighbours": 1, "spins": "opposed", "J_meV": -0.96}, {"pair": "Fe1–Fe1", "distance_Å": 6.83, "neighbours": 2, "spins": "parallel", "J_meV": -0.29}, {"pair": "Fe1–Fe1", "distance_Å": 6.88, "neighbours": 2, "spins": "parallel", "J_meV": -0.21}, {"pair": "Fe2–Fe2", "distance_Å": 5.56, "neighbours": 1, "spins": "parallel", "J_meV": 0.59}, {"pair": "Fe2–Fe2", "distance_Å": 6.83, "neighbours": 2, "spins": "parallel", "J_meV": -0.42}, {"pair": "Fe2–Fe2", "distance_Å": 6.88, "neighbours": 2, "spins": "parallel", "J_meV": 0.37}]}, "structure": {"cell": {"a": 6.828, "b": 6.884, "c": 11.704, "alpha": 77.03, "beta": 76.6, "gamma": 88.94}, "sites": [["Na", "2i", 0.1849, 0.11, 0.3705], ["Fe", "2i", 0.3088, 0.7947, 0.9069], ["Fe", "2i", 0.3198, 0.1873, 0.6889], ["Mo", "2i", 0.2041, 0.7052, 0.2422], ["Mo", "2i", 0.2492, 0.255, 0.9998], ["Mo", "2i", 0.3451, 0.7473, 0.6035], ["O", "2i", 0.0074, 0.7504, 0.9289], ["O", "2i", 0.0191, 0.1659, 0.7137], ["O", "2i", 0.1499, 0.842, 0.5385], ["O", "2i", 0.1723, 0.4505, 0.2922], ["O", "2i", 0.2835, 0.7612, 0.0797], ["O", "2i", 0.2768, 0.0962, 0.895], ["O", "2i", 0.3054, 0.4914, 0.66], ["O", "2i", 0.3297, 0.4993, 0.9196], ["O", "2i", 0.3505, 0.8638, 0.7305], ["O", "2i", 0.3871, 0.7959, 0.3035], ["O", "2i", 0.3862, 0.1755, 0.1122], ["O", "2i", 0.4184, 0.2024, 0.5012]], "relaxed_in": "r²SCAN+U (U = 2.5 eV on Fe and 2.7 eV on Mo)", "starting_structure": "a measured one from the Crystallography Open Database"}, "ground_state": {"method": "r²SCAN+U", "program": "dft", "energy_above_hull_meV_per_atom": 9, "magnetic_order": "antiferromagnetic"}, "notes_on_the_results": {"notes": ["Some of its fitted couplings may be false, so none of these values can be relied on.", "They are fitted to E = −Σ J e·e over pairs of unit vectors, so a positive J favours parallel spins. There are 16 couplings, out to 7.1 Å, which take in those of longer bonds. Of the couplings, 1 is too small to tell from none, and taken as none. The fit misses the energies by 0.02 meV per spin, where those energies span 6.3 meV per spin.", "All of one atom's couplings add up to: Fe1 +9.99, Fe2 +5.95 meV. In such a sum each counts as positive where it favours this order. In the model, parallel spins lie 5.1 meV per spin above this order, with the structure held.", "In the model this order is stable against every small turn, so no spiral, canting or other order lies lower.", "The fit has strong couplings of opposite signs at about 6.8 Å. They may stand in for a longer bond that it lacks, in which case its ordering temperature and magnons may be far off.", "With the same couplings, quantum spins that all had one S would have mean-field and Curie–Weiss temperatures (S + 1)/S times as large as these classical ones. But the model's moments differ in size, and if the real spins do too, no such factor holds."]}, "run_times": {"this_property": ["r²SCAN+U single point, 27 runs (spin-polarised): from 27 s (36 atoms, 50 k-points) to 2.3 min (72 atoms, 20 k-points) on 16 vCPUs (AMD EPYC), summing to 34 min.", "UppASD, classical Heisenberg Monte Carlo temperature scan with the model's ground state and spin waves (8 spins and 50 couplings per cell, supercells of some thousands of spins): 25 s on 16 vCPUs (AMD EPYC).", "Together these used 9.0 vCPU-hours."]}}